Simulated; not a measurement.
{"formula": "BaCu6Sn2", "space_group": "P4/mmm", "property": "electric field gradients and quadrupole couplings", "method": {"name": "r²SCAN", "program": "dft", "known_error": "In our tests on 74 crystals, 83 quadrupole couplings of various elements lay typically 10% from the measured ones, and within 25% four times in five, though small ones can be far off."}, "notes": ["The gradients are for atoms at rest. Vzz is the tensor's principal value of largest size. A coupling is the size of eQVzz/h, for the isotope's tabulated quadrupole moment Q (Stone, IAEA, INDC(NDS)-0833, 2021). A site's number counts its element's sites in the structure's order.", "Spin–orbit coupling is left out, which can move the gradients at and beside Sn. In our tests it moved some heavy elements' by next to nothing, and Bi's in Bi₂Se₃ by over half."], "caution": "Some of these results are doubtful; see the notes after them.", "values": {"sites": {"Ba": {"Vzz_1e21_V_per_m2": -0.25, "asymmetry": 0.0, "isotope": "137Ba", "quadrupole_coupling_size_MHz": 1.44, "highest_NQR_line_MHz": 0.721}, "Cu1": {"Vzz_1e21_V_per_m2": 2.89, "asymmetry": 0.0, "Vzz_axis": "along c", "isotope": "63Cu", "quadrupole_coupling_size_MHz": 15.4, "highest_NQR_line_MHz": 7.68}, "Cu2": {"Vzz_1e21_V_per_m2": 2.1, "asymmetry": 0.0, "Vzz_axis": "along c (towards a neighbouring Sn)", "isotope": "63Cu", "quadrupole_coupling_size_MHz": 11.2, "highest_NQR_line_MHz": 5.59}, "Cu3": {"Vzz_1e21_V_per_m2": 1.55, "asymmetry": 0.17, "Vzz_axis": "at right angles to c", "isotope": "63Cu", "quadrupole_coupling_size_MHz": 8.23, "highest_NQR_line_MHz": 4.13}, "Sn": {"Vzz_1e21_V_per_m2": 11.2, "asymmetry": 0.0}}}, "structure": {"cell": {"a": 4.41, "c": 8.554}, "sites": [["Ba", "1a", 0, 0, 0], ["Cu", "1b", 0, 0, 0.5], ["Cu", "1d", 0.5, 0.5, 0.5], ["Cu", "4i", 0, 0.5, 0.3536], ["Sn", "2h", 0.5, 0.5, 0.1875]], "relaxed_in": "r²SCAN", "starting_structure": "a guess, made by putting other elements into a known structure and scaling its cell"}, "ground_state": {"method": "r²SCAN", "program": "dft", "energy_above_hull_meV_per_atom": 134, "magnetic_order": "none"}, "notes_on_the_results": {"notes": ["At Cu2, a coarser mesh of k-points changes the gradient by 9%.", "At Cu3, a coarser mesh of k-points changes the gradient by 9%.", "By Löwdin's projections, Cu1's d orbitals hold 9.83 electrons, and dxy + dx²−y² − (dxz + dyz)/2 − dz² is −0.02, with z along the axis of Vzz; Cu2's d orbitals hold 9.77 electrons, and dxy + dx²−y² − (dxz + dyz)/2 − dz² is +0.03, with z along the axis of Vzz; Cu3's d orbitals hold 9.78 electrons, and dxy + dx²−y² − (dxz + dyz)/2 − dz² is −0.06, with z along the axis of Vzz. These counts move charge from anions to cations, so they compare only between sites with like neighbours, and to about 0.03 electron. A positive imbalance makes Vzz more positive, but uneven p orbitals, which aren't counted, often outweigh it.", "At Ba and Sn, a coarser mesh of k-points may change the gradient by up to a quarter, or by 0.04 × 10²¹ V/m² where it is small."]}, "run_times": {"this_property": ["r²SCAN single point with electric field gradients (9 atoms, 2,366 k-points): 19 s on 16 vCPUs (AMD EPYC).", "r²SCAN single point with electric field gradients (9 atoms, 1,152 k-points): 43 s on 4 vCPUs (AMD EPYC).", "r²SCAN single point (9 atoms, 512 k-points): 30 s on 4 vCPUs (AMD EPYC).", "Together these used 9.9 vCPU-minutes."]}}